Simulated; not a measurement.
{"title": "2 As (top layer) → As₂(g) + a dimer vacancy, at the two atoms of one dimer (bare As and bare As) on InAs(001)-c(4×4)β", "sort": "desorption of a group V dimer", "process": "epitaxy on InAs from the vapour, or its doping, pretreatment or contamination", "equation": "2 As (top layer) → As₂(g) + a dimer vacancy", "surface": "InAs(001)-c(4×4)β: blocks of three As dimers on a whole layer of As. It is clean. The site is the two atoms of one dimer (As and As), which are bare. That dimer is the middle one of its block.", "series": [{"series": "desorption of a group V dimer, as the crystal changes (reaction: 2 As (top layer) → As₂(g) + a dimer vacancy; face: (001)-c(4×4)β; cover of the other sites: none; at the two atoms of one dimer (bare As and bare As))", "what_changes": "the crystal", "here": "InAs"}, {"series": "desorption of a group V dimer, as the face changes (reaction: 2 As (top layer) → As₂(g) + a dimer vacancy; crystal: InAs; cover of the other sites: none; at the two atoms of one dimer (bare As and bare As))", "what_changes": "the face", "here": "(001)-c(4×4)β"}], "method": {"slab": "The slab has 8 atomic layers, and was built at the bulk's r²SCAN+rVV10 lattice constants. Its lowest two layers are held, as is the underside's ending of H on three dangling bonds in four. The top's reconstruction and cover were chosen, and weren't tested against others. For this record DFT relaxed all but the 28 held atoms of the slab's 74 (In₂₄As₃₈H₁₂), in a periodic cell of 12.17 by 12.17 Å at 90° (1.48 nm²) that is 25 Å high.", "dft": "Plane-wave PAW DFT in our DFT code, with a cutoff of 510 eV (around which the plane waves fade out), a 2×2 mesh of k-points shifted from Γ by 0.5 and 0.5 of a step, Gaussian smearing of 0.02 eV and a dipole correction. Each gas is one molecule in a box, at the same cutoff. Structures were converged on r²SCAN+rVV10's own forces, to 0.03 eV/Å unless a doubt says otherwise, by our optimiser, in which a learned potential only chooses the next point. Each energy is then a single point with a search for lower electronic states, magnetic ones included. The values in HSE06-D3(BJ), rev-vdW-DF2 and RPBE are such single points on r²SCAN+rVV10's structures, and not those methods' own minima or saddles. RPBE has no dispersion term, so can put a state that dispersion binds, as it does a large adsorbed molecule, far too high.", "search": "Paths were searched with the potential PET-MAD (PET-MAD-S 1.6, learned from r²SCAN without spin), with D3(BJ) added. From 1 choice of reacting atoms it relaxed 80 poses with the bonds half made, tried to climb from 1 of them to saddles, and drove the bonds from 10 other starts, and found 10 paths, repeats included. One of the lowest paths was then tried in DFT. A lower path, or another reaction altogether, may exist.", "zero_point_terms": "They are harmonic, from the vibrations of 16 atoms at and around the reacting bonds, with all the others held. Each is for r²SCAN+rVV10's own states, and needn't suit a method whose value is between others."}, "known_errors": ["This sort of step hasn't been checked against measurements. Where 17 of our saddles' energies from the gas were set against experiments, mostly for small molecules on silicon and metals, r²SCAN+rVV10 was off by 0.38 eV on average (70% of their mean size), and too low in 16. On the same structures the error was 0.30 eV (55%) in rev-vdW-DF2, 0.28 eV (51%) in RPBE.", "In 94 random steps of this kind, a second search with two to four times the tries found a path more than 0.1 eV lower, or one with no barrier, in 6, where barriers averaged 1.0 eV. Six slower ones hadn't ended, and neither search can find a mechanism that wasn't among its routes.", "On our structures, mostly of non-metals, VASP's single points repeated 133 of r²SCAN+rVV10's barriers to 0.008 eV on average (1% of their mean size), and 159 reaction energies to 0.012 eV (1%). A finer k-mesh moved such values by under 0.01 eV on average (under 1%), and by 0.17 eV at most.", "Energies are electronic ones, extrapolated to no smearing, with no zero-point, thermal or entropy terms and no spin–orbit coupling. They hold for this slab and coverage, and the slab's size wasn't varied for this case."], "doubts": ["The two atoms are the first to leave a perfect layer, and leave a vacancy in it. So these values needn't be those that are measured as a whole layer desorbs."], "reacting_bonds": {"site_and_mechanism": "the two atoms leave together", "bonds_to_break": ["As3–As8", "As3–As9", "As5–As12", "As5–As10"]}, "outcome": "No saddle was found. The atoms were dragged into the product's bonding, and fell out of it when they were let go. So as far as it was followed, the step needs only the rise to the products apart. The rest of the way to the gas wasn't calculated.", "values": [{"quantity": "rise with no saddle", "definition": "The energy of the products apart less that of the surface before the step. r²SCAN+rVV10 found no saddle on the way. The other methods didn't test for one.", "eV": {"r²SCAN+rVV10": 3.68, "HSE06-D3(BJ)": 4.2, "rev-vdW-DF2": 3.54, "RPBE": 2.88}, "agreement": "The slab's 3 methods with dispersion span 0.66 eV, or 18% of r²SCAN+rVV10's value.", "zero_point_term_to_add_eV": {"r²SCAN+rVV10": -0.03}}, {"quantity": "reaction energy", "definition": "The energy of the products apart less that of the surface before the step. It's negative where the step releases energy. The surface after is the lowest of 6 relaxed forms.", "eV": {"r²SCAN+rVV10": 3.68, "HSE06-D3(BJ)": 4.2, "rev-vdW-DF2": 3.54, "RPBE": 2.88}, "agreement": "The slab's 3 methods with dispersion agree on the sign, and span 0.66 eV, or 18% of r²SCAN+rVV10's value. RPBE, without dispersion, has the same sign as r²SCAN+rVV10.", "zero_point_term_to_add_eV": {"r²SCAN+rVV10": -0.03}}], "states": {"about": "All of these are r²SCAN+rVV10's, unless a key names another method. An atom's number is its place in the cell, and a bonded neighbour is any atom within about 1.3 times the sum of the covalent radii, which at a saddle can be a mere contact. Energies count from the surface before the step, with any arriving gas far away. Bader's charges are left out where their basins were doubtful, and on a slab with covalent bonds between like atoms, where their signs can mislead. Löwdin's are on another scale, and are too positive by the electrons that their orbitals miss, as their mean shows. A slab's gap and edges are those of the whole thin slab at its k-points, surface states and underside included, so they aren't the material's own. Those points omit Γ, so they can overstate even the slab's gap, and serve only to compare states. Where a molecule has no bound empty level, its LUMO is a state of its box. The dipole is the whole cell's, and is positive where its positive end is on top.", "in_order": [{"state": "the surface before the step", "is": "a minimum", "energy_eV": 0.0, "lengths_Å": {"As3–As8": 2.52, "As3–As9": 2.52, "As5–As12": 2.52, "As5–As10": 2.52}, "bonded_neighbours_Å": {"As3": "As8 2.52, As9 2.52, As5 2.57", "As5": "As12 2.52, As10 2.52, As3 2.57", "As8": "As1 2.50, As3 2.52, In18 2.62, In16 2.82", "As9": "As4 2.50, As3 2.52, In20 2.62, In17 2.82", "As10": "As2 2.51, As5 2.52, In18 2.62, In19 2.82", "As12": "As6 2.50, As5 2.52, In20 2.62, In22 2.82"}, "loewdin_charges_e": {"As3": 0.08, "As5": 0.08, "As8": -0.01, "As9": -0.01, "As10": -0.01, "As12": -0.01, "mean of all atoms": 0.03}, "gap_eV": {"r²SCAN+rVV10": 1.05, "HSE06-D3(BJ)": 1.4}, "band_edges_from_the_vacuum_eV": {"r²SCAN+rVV10": {"highest_filled": -5.36, "lowest_empty": -4.31}, "HSE06-D3(BJ)": {"highest_filled": -5.54, "lowest_empty": -4.14}}, "dipole_e_Å": -0.45}, {"state": "the path's start", "is": "a minimum", "energy_eV": 0.0, "lengths_Å": {"As3–As8": 2.52, "As3–As9": 2.52, "As5–As12": 2.52, "As5–As10": 2.52}}, {"state": "the path's end", "is": "no minimum, but the point to which the atoms were dragged", "energy_eV": 3.27, "lengths_Å": {"As3–As8": 3.9, "As3–As9": 3.91, "As5–As12": 3.63, "As5–As10": 3.63}, "other_bonds_since_the_reactants": "As1–In18 and As4–In20 formed"}, {"state": "the surface after the step", "is": "a minimum", "bonded_neighbours_Å": {"As8": "As1 2.31, In16 2.75, In18 2.78", "As9": "As4 2.31, In17 2.75, In20 2.78", "As10": "As2 2.46, In18 2.63, In19 2.67", "As12": "As6 2.46, In20 2.63, In22 2.67"}, "loewdin_charges_e": {"As8": -0.12, "As9": -0.12, "As10": -0.17, "As12": -0.17, "mean of all atoms": 0.03}, "gap_eV": {"r²SCAN+rVV10": 0.59, "HSE06-D3(BJ)": 0.94}, "band_edges_from_the_vacuum_eV": {"r²SCAN+rVV10": {"highest_filled": -5.32, "lowest_empty": -4.73}, "HSE06-D3(BJ)": {"highest_filled": -5.49, "lowest_empty": -4.55}}, "dipole_e_Å": -0.37, "other_bonds_since_the_reactants": "As1–In18 and As4–In20 formed"}, {"state": "the leaving gas", "is": "a molecule of As₂", "bonded_neighbours_Å": {"As3": "As5 2.09", "As5": "As3 2.09"}, "loewdin_charges_e": {"As3": 0.06, "As5": 0.06, "mean of all atoms": 0.06}, "homo_lumo_gap_eV": {"r²SCAN+rVV10": 3.47, "HSE06-D3(BJ)": 4.03}}]}, "structures": {"about": "Positions in Å of the reacting groups and the atoms that hold them, with the vacuum along +z. The slab is periodic in its plane, so two bonded atoms may be printed a cell apart. The minima and saddles are r²SCAN+rVV10's.", "the path's start": "As1 9.37 0.82 17.35; As2 11.22 2.68 17.34; As3 6.63 3.59 17.20; As4 3.87 6.33 17.35; As5 8.45 5.40 17.21; As6 5.72 8.18 17.34; As8 7.57 1.68 15.84; As9 4.72 4.53 15.84; As10 10.35 4.48 15.84; As12 7.52 7.31 15.84; In16 5.90 -0.33 14.77; In17 2.71 2.86 14.76; In18 9.08 2.97 14.13; In19 12.37 6.13 14.76; In20 6.01 6.03 14.13; In22 9.18 9.33 14.76", "the surface after the step": "As1 9.69 0.57 16.42; As2 11.46 2.33 17.20; As4 3.61 6.65 16.42; As6 5.38 8.42 17.20; As8 7.59 1.49 16.11; As9 4.53 4.55 16.11; As10 10.49 4.43 16.34; As12 7.47 7.45 16.34; In16 6.02 -0.28 14.72; In17 2.76 2.98 14.72; In18 9.16 3.11 14.50; In19 12.10 5.80 14.72; In20 6.15 6.12 14.50; In22 8.85 -3.10 14.72"}, "run_times": ["relaxations with the learned potential PET-MAD and D3(BJ) (74 atoms): 26 s on 8 vCPUs (AMD EPYC).", "search for the step's paths with the learned potential PET-MAD and D3(BJ) (74 atoms): 234 s on 16 vCPUs (Intel Xeon).", "r²SCAN+rVV10 relaxation in our DFT code, with the learned potential PET-MAD choosing the steps, 7 runs (72 to 74 atoms): 63 to 369 s each on 16 vCPUs (AMD EPYC, Intel Xeon).", "r²SCAN+rVV10 single point in our DFT code, with a search for lower electronic states, 10 runs (72 to 74 atoms): 145 to 452 s each on 16 vCPUs (AMD EPYC).", "r²SCAN+rVV10 search for saddles and their ends in our DFT code, with the learned potential PET-MAD choosing the steps (74 atoms): 2,801 s on 16 vCPUs (AMD EPYC).", "r²SCAN+rVV10 relaxation of a molecule in our DFT code, with the learned potential PET-MAD choosing the steps (2 atoms): 19 s on 8 vCPUs (AMD EPYC).", "r²SCAN+rVV10 single point of a molecule in our DFT code, with a search for lower electronic states (2 atoms): 32 s on 8 vCPUs (AMD EPYC).", "rev-vdW-DF2 single point of a molecule in our DFT code, with a search for lower electronic states (2 atoms): 12 s on 8 vCPUs (AMD EPYC).", "RPBE single point of a molecule in our DFT code, with a search for lower electronic states (2 atoms): 15 s on 8 vCPUs (AMD EPYC).", "HSE06-D3(BJ) single point of a molecule in our DFT code, with a search for lower electronic states (2 atoms): 18 s on 8 vCPUs (AMD EPYC).", "rev-vdW-DF2 single point in our DFT code, with a search for lower electronic states, 2 runs (72 to 74 atoms): 142 to 158 s each on 16 vCPUs (AMD EPYC).", "RPBE single point in our DFT code, with a search for lower electronic states, 2 runs (72 to 74 atoms): 119 to 208 s each on 16 vCPUs (AMD EPYC).", "HSE06-D3(BJ) single point in our DFT code, with a search for lower electronic states, 2 runs (72 to 74 atoms): 20 to 26 s each on one H200.", "r²SCAN+rVV10 force constants by finite differences in our DFT code, 2 runs (72 to 74 atoms): 1,310 to 1,570 s each on 16 vCPUs (AMD EPYC).", "r²SCAN+rVV10 force constants by finite differences in our DFT code (2 atoms): 33 s on 8 vCPUs (AMD EPYC)."]}